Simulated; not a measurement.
{"formula": "TlCr5Se8", "space_group": "C2/m", "property": "band gap", "method": {"name": "HSE06, without phonons or spin–orbit coupling", "program": "dft", "known_error": "In our tests on 44 magnetic insulators of 3d metals, HSE06 missed the measured gap, mostly an edge of absorption, by 0.7 eV on average, and was usually too wide."}, "notes": ["The least direct gap is taken within one spin.", "HSE06's band edges were sought on its k-mesh, at points where the ground state's bands lie at or near their edges, and where its own levels pointed to a narrower gap. So a place that symmetry doesn't fix is usually taken from those bands, and is only rough.", "HSE06 can open a false gap in a magnetic chalcogenide, pnictide or intermetallic compound of V, Cr, Fe, Co or Ni that is really a metal, or make a real gap far too wide: in one of our tests three times the measured one.", "HSE06 with spin–orbit coupling isn't set up here for magnets.", "Spin–orbit coupling, which is left out, may change this gap.", "Coordinates of k are in the reciprocal axes of the conventional cell.", "The remaining notes are on the crystal's structure and ground state.", "r²SCAN can choose the wrong magnetic order, or give one to a crystal that really has none."], "caution": "The crystal's structure or ground state is in some doubt; see the notes after the results.", "values": {"band_gap_eV": 0.89, "gap_type": "indirect", "valence_top_at": "zone-boundary point k = (0, 0, 0.5)", "conduction_bottom_at": "near k = (1, 0.47, −0.5)", "least_direct_gap_eV": 1.06, "least_direct_gap_at": "near k = (0, 0.16, 0)", "band_gap_with_spin_orbit_eV": null}, "structure": {"cell": {"a": 18.949, "b": 3.665, "c": 9.089, "beta": 105.32}, "sites": [["Tl", "2a", 0, 0, 0], ["Cr", "2d", 0, 0.5, 0.5], ["Cr", "4i", 0.1578, 0, 0.4743], ["Cr", "4i", 0.2044, 0, 0.8343], ["Se", "4i", 0.0761, 0, 0.6515], ["Se", "4i", 0.2619, 0, 0.3441], ["Se", "4i", 0.3299, 0, 0.0109], ["Se", "4i", 0.4164, 0, 0.6775]], "relaxed_in": "r²SCAN", "starting_structure": "a measured one from the Crystallography Open Database"}, "ground_state": {"method": "r²SCAN", "program": "dft", "energy_above_hull_meV_per_atom": 0, "band_gap_eV": 0.42, "band_gap_with_spin_orbit_eV": 0.36, "magnetic_order": "ferromagnetic"}, "notes_on_the_results": {"notes": ["Both edges belong to the majority spin.", "The remaining notes are on the crystal's structure and ground state.", "The gap depends on the magnetic order: on the k-points of the final runs in r²SCAN, an order with opposed spins at +3.5 meV per Cr has a gap about 0.4 eV wider than the given order's."]}, "run_times": {"this_property": ["HSE06 single point with band energies (14 atoms, 36 k-points, bands at 10 k-points, spin-polarised): 96 s on 16 vCPUs (AMD EPYC).", "PBEsol+U single point, 6 runs (14 atoms, 10 k-points, spin-polarised): 9 to 20 s each on 4 vCPUs, summing to 90 s.", "PBEsol+U search for the lowest filling of the orbitals (14 atoms, 10 k-points, spin-polarised, light settings): 14 s on 4 vCPUs (AMD EPYC).", "HSE06 single point with band energies (14 atoms, 36 k-points, bands at 10 k-points, spin-polarised): 7.4 min on 16 vCPUs (AMD EPYC).", "Together these used 2.5 vCPU-hours."]}}